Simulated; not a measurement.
{"formula": "In2(CN2)3", "space_group": "R-3c", "property": "surface energy and band edges", "of": {"face": "(0 1 -1 2)", "termination": "N, with C at 0.53 Å beneath it as cut"}, "method": {"name": "r²SCAN on a slab, with HSE06 for the band edges that are marked so", "program": "dft", "known_error": "In our tests on ten faces, ionisation energies were on average 0.4 eV off in HSE06 and 0.8 in r²SCAN, and up to 1.1 and 1.7 too low (MgO), and seven faces' affinities 0.3 and 0.4 eV off on average, and up to 0.9 and 1.2; the surface energy is untested."}, "notes": ["The band edges are the crystal's own, and leave out the face's states in the gap.", "The cut breaks 6.4 In–N (2.21 Å) bonds per nm², for the two new faces together.", "The slab is bare and stoichiometric. A learned potential (PET-OMat) chose its cut and starting positions, from which r²SCAN relaxed it, with its middle held. A reconstruction may have been missed.", "The remaining notes are on the crystal's structure and ground state.", "The gap in r²SCAN is typically 20 to 30% too narrow, by our tests."], "structure": {"cell": {"a": 6.094, "c": 28.914}, "sites": [["In", "12c", 0, 0, 0.1638], ["C", "18e", 0.303, 0, 0.25], ["N", "36f", 0.0047, 0.3987, 0.9574]], "relaxed_in": "r²SCAN", "starting_structure": "a calculated one from the Alexandria database", "slab": {"atoms": 110, "thickness_A": 24.8, "surface_cell": {"a": 6.09, "b": 10.26, "gamma": 90.0}}}, "values": {"surface_energy_J_per_m2": 0.49, "ionisation_energy_eV": 6.76, "electron_affinity_eV": 4.13, "ionisation_energy_hse06_eV": 7.26, "electron_affinity_hse06_eV": 3.89, "gap_at_face_eV": 2.53, "filled_surface_states_above_valence_top_eV": 0.1, "tensile_surface_stress_averaged_over_directions_N_per_m": 0.4, "outer_atoms_move_out_from_slab_middle_A": {"N": -0.13}}, "ground_state": {"method": "r²SCAN", "program": "dft", "energy_above_hull_meV_per_atom": 0, "magnetic_order": "none"}, "run_times": {"this_property": ["The learned potential PET-OMat, first guess at the structure, which DFT may not use (22 atoms): 11 s on 4 vCPUs (Intel Xeon).", "The learned potential PET-OMat, screening and relaxations of candidate slabs, 4 runs: from 2.9 min (at most 128 atoms, 1 face) to 9.6 min (at most 128 atoms, 12 faces) on 16 vCPUs, summing to 20 min.", "r²SCAN relaxation in a fixed cell, 6 runs (cell with vacuum): from 16 s (66 atoms, 6 k-points, 8 steps) to 59 s (132 atoms, 4 k-points, 5 steps) on 16 vCPUs, summing to 3.5 min.", "r²SCAN single point, 8 runs (cell with vacuum): from 10 s (44 atoms, 8 k-points) to 60 s (110 atoms, 8 k-points) on 16 vCPUs, summing to 3.5 min.", "r²SCAN single point, 4 runs: from 13 s (22 atoms, 32 k-points) to 32 s (44 atoms, 4 k-points, cell with vacuum) on 4 vCPUs (Intel Xeon), summing to 78 s.", "r²SCAN single point with band energies, 3 runs (cell with vacuum): from 39 s (66 atoms, 8 k-points, bands at 17 k-points) to 2.1 min (110 atoms, 8 k-points, bands at 14 k-points) on 16 vCPUs (Intel Xeon), summing to 4.7 min.", "r²SCAN single point with band energies, 2 runs (22 atoms, bands at 1 k-point): 9 s (25 k-points) and 11 s (32 k-points) on 4 vCPUs (Intel Xeon).", "HSE06 single point with band energies (22 atoms, 32 k-points, bands at 1 k-point): 23 s on 16 vCPUs (AMD EPYC).", "HSE06 single point, 3 runs (4 k-points, cell with vacuum): from 34 s (44 atoms) to 4.0 min (88 atoms) on 16 vCPUs, summing to 5.3 min.", "Together these used 10 vCPU-hours.", "These runs were for 3 cuts of its faces together."]}}